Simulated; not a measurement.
{"series": "Capture at the (-1/-2) level of defects on a site of Be in wurtzite BeO", "what_changes": "the atom that is put in", "about": "These values are gathered from the members' own records, and the series may have further members that aren't given here. A pair of members is compared in the methods that have both. The methods disagree on it if two put it in opposite orders, each by more than any stated margin, and it's otherwise too close to tell if one is within that margin. Signs are counted likewise. A percentage is null where the mean size is within the margin. Agreement between methods doesn't show that they're right.", "quantities": [{"quantity": "the level above the valence band, in eV", "methods_and_checks": ["DFT, in supercells of 120 to 224 sites, with the screened hybrid HSE06, r²SCAN with 1/ε∞ of exact exchange (DD-r²SCAN), the middle-range hybrid HISS and plain r²SCAN. Each has its own band edges and its own curves, along the line between the two charges' minima. A small v is a vacancy. HSE06's levels passed their lab check, missing 55 measured ones, mostly in Si, Ge and GaN, by 0.13 eV on average (10% of the gap), while HISS's and r²SCAN's failed it. HSE06's differences within a host missed by 0.14 eV, nearly their own mean size, its only three in oxides were about 0.4 eV too shallow, and no gate oxide or silicon nitride was checked."], "members": [{"member": "v_Be", "note": "Its own record has further notes.", "HSE06": 2.38, "DD-r²SCAN": 3.58, "HISS": 2.93, "r²SCAN": 1.85}, {"member": "B_Be", "note": "-2 is never the stable charge. Its own record has further notes. In B_Be(-2), B has left its site.", "HSE06": 8.8, "DD-r²SCAN": 9.93, "HISS": 9.54, "r²SCAN": 7.94}], "agreement": {"margin": 0.03, "all methods": {"on_each_member's_sign": {"agree": 2, "disagree": 0}, "on_each_pair's_order": {"agree": 1, "disagree": 0}}, "DD-r²SCAN against HSE06": {"on_each_member's_sign": {"agree": 2, "disagree": 0}, "on_each_pair's_order": {"agree": 1, "disagree": 0}, "mean_difference": 1.16, "mean_absolute_difference_as_percent_of_the_mean_size": 20.8, "mean_absolute_difference_in_changes_between_members_as_percent_of_their_mean_size": 1.1}, "HISS against HSE06": {"on_each_member's_sign": {"agree": 2, "disagree": 0}, "on_each_pair's_order": {"agree": 1, "disagree": 0}, "mean_difference": 0.645, "mean_absolute_difference_as_percent_of_the_mean_size": 11.5, "mean_absolute_difference_in_changes_between_members_as_percent_of_their_mean_size": 3.0}, "r²SCAN against HSE06": {"on_each_member's_sign": {"agree": 2, "disagree": 0}, "on_each_pair's_order": {"agree": 1, "disagree": 0}, "mean_difference": -0.695, "mean_absolute_difference_as_percent_of_the_mean_size": 12.4, "mean_absolute_difference_in_changes_between_members_as_percent_of_their_mean_size": 5.1}}}, {"quantity": "the mean of the two charges' relaxation energies, in eV", "methods_and_checks": ["DFT, in supercells of 120 to 224 sites, with the screened hybrid HSE06, r²SCAN with 1/ε∞ of exact exchange (DD-r²SCAN), the middle-range hybrid HISS and plain r²SCAN. Each has its own band edges and its own curves, along the line between the two charges' minima. A small v is a vacancy. These missed their lab check: 20 in HSE06, mostly in GaN, were too large by 0.17 eV on average (53% of their mean), as an offset and not a factor, though changes within a host were good to 28%."], "members": [{"member": "v_Be", "note": "Its own record has further notes.", "HSE06": 1.12, "DD-r²SCAN": 1.47, "HISS": 1.45, "r²SCAN": 0.67}, {"member": "B_Be", "note": "-2 is never the stable charge. Its own record has further notes. In B_Be(-2), B has left its site. HSE06's, DD-r²SCAN's, HISS's and r²SCAN's rest on an extended curve.", "HSE06": 3.26, "DD-r²SCAN": 3.56, "HISS": 3.54, "r²SCAN": 3.17}], "agreement": {"margin": 0.03, "all methods": {"on_each_member's_sign": {"agree": 2, "disagree": 0}, "on_each_pair's_order": {"agree": 1, "disagree": 0}}, "DD-r²SCAN against HSE06": {"on_each_member's_sign": {"agree": 2, "disagree": 0}, "on_each_pair's_order": {"agree": 1, "disagree": 0}, "mean_difference": 0.325, "mean_absolute_difference_as_percent_of_the_mean_size": 14.8, "mean_absolute_difference_in_changes_between_members_as_percent_of_their_mean_size": 2.3}, "HISS against HSE06": {"on_each_member's_sign": {"agree": 2, "disagree": 0}, "on_each_pair's_order": {"agree": 1, "disagree": 0}, "mean_difference": 0.305, "mean_absolute_difference_as_percent_of_the_mean_size": 13.9, "mean_absolute_difference_in_changes_between_members_as_percent_of_their_mean_size": 2.3}, "r²SCAN against HSE06": {"on_each_member's_sign": {"agree": 2, "disagree": 0}, "on_each_pair's_order": {"agree": 1, "disagree": 0}, "mean_difference": -0.27, "mean_absolute_difference_as_percent_of_the_mean_size": 12.3, "mean_absolute_difference_in_changes_between_members_as_percent_of_their_mean_size": 16.8}}}]}